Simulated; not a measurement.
{"formula": "Dy(OH)2Cl", "space_group": "P2_1/m", "property": "Seebeck coefficient against doping and temperature", "of": {"carriers": "holes"}, "method": {"name": "Boltzmann equation at a constant relaxation time, on r²SCAN's bands with spin–orbit coupling and without rVV10", "program": "VASP 6.6.1 and BoltzTraP2 26.3.1", "known_error": "In our only tests with gaps over 1 eV in r²SCAN, on three oxides and TiCoSb, whose gaps reach 2.2 eV, it fell short of all 14 measured coefficients, typically by a third."}, "notes": ["The bands are VASP's, with its own PAW files, since our DFT code can't give spin–orbit coupling with the PAW files that we made to hold 4f in the core. So their gap without the coupling can differ from the ground state's.", "BoltzTraP2 interpolated the bands from 199 k-points that symmetry leaves distinct, and misses further points near the edges by about 1 meV.", "Each mass is that of one parabolic band with as many holes and the same conductivity or Seebeck coefficient.", "The values without an axis are for grains of all orientations side by side. In so low a symmetry the axes are the conductivity's principal ones, which are found anew at each doping and temperature.", "While one sign of carrier conducts, the coefficient depends on how the relaxation time changes with energy, and not on its length. The second set of values has scattering in proportion to the density of states, which in doped crystals missed measurements by more, nearly always falling short, and sometimes had the wrong sign.", "Doping only moves the Fermi level in the static crystal's bands, which is crude at 10²¹ per cm³. Phonon drag and polarons are left out, and whether the crystal can be so doped or so heated isn't calculated.", "The remaining notes are on the crystal's structure and ground state.", "Dy is calculated as trivalent, with its 4f electrons held in the core, so their moment and levels are left out. Its PAW file is pslibrary's, regenerated with an added f projector that was set by agreement with VASP.", "The gap in r²SCAN+rVV10 is usually too narrow, but the 4f levels that are left out, above all Pr's and Tb's, can really lie inside a wide gap, and make the real one narrower still."], "values": {"net_doping_per_cm3": [1e+18, 1e+19, 1e+20, 1e+21], "seebeck_coefficient_microvolt_per_K": {"300 K": [579, 383, 200, 81], "600 K": [700, 502, 309, 147], "900 K": [768, 570, 374, 193]}, "seebeck_coefficient_with_scattering_by_density_of_states_microvolt_per_K": {"300 K": [501, 305, 128, 27], "600 K": [611, 414, 222, 72], "900 K": [679, 481, 286, 114]}, "seebeck_coefficient_by_axis_microvolt_per_K": {"best conducting": {"300 K": [568, 372, 188, 68], "600 K": [680, 482, 289, 129], "900 K": [746, 548, 352, 174]}, "second": {"300 K": [599, 403, 222, 101], "600 K": [735, 538, 344, 176], "900 K": [802, 604, 407, 221]}, "third": {"300 K": [602, 405, 222, 89], "600 K": [719, 521, 326, 153], "900 K": [779, 581, 384, 197]}}, "conductivity_over_relaxation_time_1e18_per_ohm_m_s": {"300 K": [0.017, 0.17, 1.6, 12], "600 K": [0.014, 0.14, 1.3, 11], "900 K": [0.011, 0.11, 1.1, 10]}, "conductivity_over_relaxation_time_by_axis_1e18_per_ohm_m_s": {"best conducting": {"300 K": [0.034, 0.34, 3.1, 20], "600 K": [0.024, 0.24, 2.3, 18], "900 K": [0.018, 0.18, 1.8, 15]}, "second": {"300 K": [0.0099, 0.098, 0.96, 9.8], "600 K": [0.0098, 0.098, 0.98, 10], "900 K": [0.0097, 0.097, 0.97, 9.6]}, "third": {"300 K": [0.0076, 0.076, 0.75, 7.3], "600 K": [0.0071, 0.071, 0.71, 6.7], "900 K": [0.0064, 0.064, 0.64, 6.0]}}, "fermi_level_below_the_valence_band_top_eV": {"300 K": [-0.11, -0.05, 0.02, 0.14], "600 K": [-0.29, -0.17, -0.04, 0.12], "900 K": [-0.49, -0.31, -0.13, 0.07]}, "conductivity_mass_in_electron_masses": {"300 K": [1.6, 1.6, 1.8, 2.3], "600 K": [2.1, 2.1, 2.1, 2.5], "900 K": [2.5, 2.5, 2.5, 2.8]}, "seebeck_mass_in_electron_masses": {"300 K": [1.9, 2.0, 2.1, 2.8], "600 K": [2.5, 2.5, 2.5, 3.0], "900 K": [2.8, 2.8, 2.8, 3.0]}, "highest_power_factor_over_relaxation_time_1e10_W_per_m_K2_s": {"300 K": 8.0, "600 K": 25, "900 K": 38}, "doping_at_that_power_factor_per_cm3": {"300 K": 1e+21, "600 K": 1e+21, "900 K": 1e+21}, "seebeck_coefficient_at_that_power_factor_microvolt_per_K": {"300 K": 81, "600 K": 147, "900 K": 193}, "with_a_coefficient_of_at_least_100_microvolt_per_K": {"highest_power_factor_over_relaxation_time_1e10_W_per_m_K2_s": {"300 K": 7.8}, "doping_at_that_power_factor_per_cm3": {"300 K": 6e+20}, "seebeck_coefficient_at_that_power_factor_microvolt_per_K": {"300 K": 102}}, "gap_of_these_bands_eV": 5.3}, "structure": {"cell": {"a": 6.092, "b": 3.624, "c": 6.592, "beta": 108.52}, "sites": [["Dy", "2e", 0.2074, 0.25, 0.3814], ["O", "2e", 0.0564, 0.25, 0.6623], ["O", "2e", 0.603, 0.25, 0.4116], ["H", "2e", 0.1633, 0.25, 0.8067], ["H", "2e", 0.6213, 0.25, 0.2711], ["Cl", "2e", 0.7361, 0.25, 0.9328]], "relaxed_in": "r²SCAN+rVV10", "starting_structure": "a measured one from the Crystallography Open Database"}, "ground_state": {"method": "r²SCAN+rVV10", "program": "our DFT code", "energy_above_hull_meV_per_atom": 0, "magnetic_order_without_4f_moments": "none"}, "notes_on_the_results": {"notes": ["The bands have a gap of 5.30 eV, against a gap of 5.34 eV without spin–orbit coupling. The 4f electrons of Dy are held in the core. That leaves out their moments, which would scatter the carriers, and their levels, which may lie in the gap and trap them.", "Within 0.3 eV of their top, the valence bands have maxima at Γ (one valley) and at Γ (one valley, 0.18 eV lower).", "The highest power factor is sought among the dopings of 10¹⁷ to 10²¹ per cm³ that give the coefficient the carriers' own sign, and leave the Fermi level within 0.5 eV of the gap. At 300, 600 and 900 K it is still rising at one of those limits. At 300 K its coefficient is under 100 μV/K in size, so the carriers' own conduction of heat would leave a poor thermoelectric."]}, "run_times": {"this_property": ["VASP, r²SCAN single point, 2 runs (12 atoms): 43 s (36 k-points, light settings) and 97 s (140 k-points) on 4 vCPUs.", "VASP, r²SCAN single point with band energies (12 atoms, 72 k-points, bands at 142 k-points): 5.5 min on 4 vCPUs (AMD EPYC).", "VASP, r²SCAN+SOC single point with band energies, 3 runs (12 atoms, 72 k-points): from 3.7 min (bands at 13 k-points) to 15 min (bands at 130 k-points) on 16 vCPUs, summing to 26 min.", "BoltzTraP2, band interpolation and Boltzmann transport (12 atoms, 8 bands, 199 irreducible k-points): 7 s on 4 vCPUs (Intel Xeon).", "BoltzTraP2, band interpolation and search for valleys (12 atoms, 8 bands, 199 irreducible k-points): 3 s on 4 vCPUs (Intel Xeon).", "Together these used 7.4 vCPU-hours."]}}